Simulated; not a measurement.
{"formula": "MgO", "space_group": "Fm-3m", "property": "an insulator's quasiparticle gap, as photoemission measures it", "method": {"name": "a repeat of G₀W₀, starting from the crystal as relaxed in r²SCAN", "program": "VASP 6.6.1", "settings": {"start": "r²SCAN"}, "as_run": ["G₀W₀ was repeated only on a coarser k-mesh and with the smaller bases, with no estimate of the repeat's own error. The corrections for finer meshes and for the largest basis are our DFT code's in both results, and are unchecked."], "by_quantity": ["band gap, least direct gap: G₀W₀ from r²SCAN"], "the_first_calculation_in_general": "One step of many-body perturbation theory corrects a starting functional's band edges for screened exchange and correlation. Excitons, phonons and spin–orbit coupling, which usually lower absorption edges, are left out. Started from r²SCAN it averaged 0.1 eV above 24 simple solids' measured gaps, and started from HSE06 0.3, scattering by 0.2. From r²SCAN, shallow filled d levels left gaps too narrow, by 1.4 eV in CuCl and 0.5 in ZnO, probably partly because our basis is incomplete. Our DFT code calculates the quasiparticle levels. Our own scripts extrapolate them in plane waves and k-points, interpolate the corrections onto the crystal's denser bands, and for heavy atoms may estimate spin–orbit coupling from its effect in r²SCAN."}, "notes": ["VASP repeated G₀W₀ from r²SCAN on the ground state's structure, with its own PAW files, on 125 k-points. VASP also repeated the runs that extrapolate the basis, up to a cutoff of 400 eV in the screening, on a coarse mesh. The corrections for finer meshes and higher cutoffs are our DFT code's."], "caution": "Some of these results are doubtful; see the notes after them.", "structure": {"cell": {"a": 4.204}, "sites": [["Mg", "4a", 0, 0, 0], ["O", "4b", 0.5, 0.5, 0.5]], "relaxed_in": "r²SCAN", "starting_structure": "a measured one from the Crystallography Open Database"}, "values": {"band_gap_by_G₀W₀_from_r²SCAN_in_eV": 8.13, "least_direct_gap_by_G₀W₀_from_r²SCAN_in_eV": 8.13, "excess_of_the_least_direct_gap_over_the_band_gap_by_G₀W₀_from_r²SCAN_in_eV": 0}, "notes_on_the_results": {"notes": ["Band gap by G₀W₀: 8.13 eV with VASP's runs in place of those of our DFT code, against 8.12 from our DFT code alone.", "G₀W₀ was repeated only on a coarser k-mesh and with the smaller bases, with no estimate of the repeat's own error. The corrections for finer meshes and for the largest basis are our DFT code's in both results, and are unchecked."]}, "run_times": {"this_calculation": ["VASP, G₀W₀@r²SCAN quasiparticle energies with their ground state, 4 runs (2 atoms): from 17 s (3×3×3 k-mesh, 48 bands, 100 eV screening cutoff) to 33 s (5×5×5 k-mesh, 48 bands, 100 eV screening cutoff) on 16 vCPUs (AMD EPYC), summing to 99 s."]}}